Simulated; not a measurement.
{"formula": "Sc3CoAl3Ge2", "space_group": "P-62m", "property": "Bader charges", "method": {"name": "r²SCAN, with Bader's analysis of the density", "program": "our DFT code", "known_error": "In our tests on over 100 crystals, our DFT code's and VASP's mean charges of an element differed by 0.01 e in the median, and by about 0.3 e at most, in perchlorates, where our DFT code's match a calculation with all the electrons."}, "notes": ["A Bader charge is not an oxidation state: in a salt it's usually smaller, and in an alloy it also counts how the atoms share the space.", "Our own script averages the atoms' charges, and gives any maximum of the density on a bond between two like atoms of a non-metal or metalloid to those atoms.", "Electrons between the atoms, as in an electride, count as an atom's unless the density has a maximum there."], "structure": {"cell": {"a": 6.627, "c": 3.97}, "sites": [["Sc", "3f", 0.4016, 0, 0], ["Co", "1a", 0, 0, 0], ["Al", "3g", 0.7681, 0, 0.5], ["Ge", "2d", "1/3", "2/3", 0.5]], "relaxed_in": "r²SCAN", "starting_structure": "a calculated one from the Open Quantum Materials Database"}, "values": {"mean_charges_e": {"Sc": 1.5, "Co": -3.44, "Al": 1.26, "Ge": -2.42}, "mean_basin_volumes_Å3": {"Sc": 11.4, "Co": 27.7, "Al": 10.3, "Ge": 29.1}}, "ground_state": {"method": "r²SCAN", "program": "our DFT code", "energy_above_hull_meV_per_atom": 0, "magnetic_order": "none"}, "run_times": {"this_property": ["Our DFT code, r²SCAN single point with Bader charges (9 atoms, 832 k-points): 43 s on 4 vCPUs (AMD EPYC)."]}}